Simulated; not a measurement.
{"material": "Sc(0001) on NiGe(011) (MnP structure)", "family": "metal films on ceramics with which they would react", "design": {"metal": "Sc(0001)", "substrate": "NiGe(011)"}, "interface": "Sc(0001) on NiGe(011) (MnP structure)", "metal_structure": "hcp", "model": "A clean film on a clean face, at 0 K. It is strained to a common cell with at least six of its atoms to a layer, and never to a smaller one or a multiple of that, even where the two lattices match, so it usually meets the face at many different sites. The work of adhesion is the work to part them, or twice the metal's surface energy if that is less. The contact angle follows from it by the Young–Dupré equation.", "method": "r²SCAN+rVV10 with PAW at 450 eV, in the DFT code. The learned potential PET-MAD searched for the face's reconstruction and the film's placing, and DFT relaxed the lowest that it found, with the ceramic's lower half held and the film's outer layers rigid. There is no dipole correction. Each material's crystal and surface energy, and an insulator's band edges, were calculated once beforehand, and aren't among this design's timed runs.", "check_against_measurements": {"summary": "This method failed its check. On 45 pairs that would react, changes in the work of adhesion were 1.3 J/m² from those of liquid drops, mostly read at second hand, where 0.45 was allowed and predicting none gives 0.94. Under half of the large changes had the right sign. The drops' works were divided by 0.78, for temperature. A real drop lies on the products of its reaction, while this film lies on the unreacted crystal. The angle was not scored, and the height and any barrier are unchecked.", "properties": {}}, "caution": "Some of these results are doubtful; see the notes after them.", "work_of_adhesion_J_per_m2": 3.0, "work_to_part_J_per_m2": 3.8, "work_to_part_before_sides_relax_J_per_m2": 4.59, "work_to_part_by_PET_MAD_J_per_m2": 3.39, "given_back_as_sides_relax_J_per_m2": {"film": 0.56, "ceramic": 0.23}, "contact_angle_degrees": 0, "metal_surface_energy_J_per_m2": 1.5, "ceramic_surface_energy_mean_of_both_faces_J_per_m2": 1.6, "first_layer_above_highest_ceramic_atom_angstrom": 1.28, "first_layer_to_nearest_ceramic_atom": {"Sc–Ge": {"least_angstrom": 2.63, "mean_angstrom": 2.68, "film_atoms": 11, "film_atoms_near_the_least": 11, "near_means_within_angstrom": 0.35}, "Sc–Ni": {"least_angstrom": 2.66, "mean_angstrom": 2.89, "film_atoms": 11, "film_atoms_near_the_least": 7, "near_means_within_angstrom": 0.35}}, "in_the_top_angstrom_of_a_cell_of_the_bare_face": "2 Ge and 2 Ni", "area_angstrom2": 106.9, "film_principal_strains": [0.0554, -0.0343], "angle_as_laid_between_film_shortest_in_plane_bond_and_face_shortest_repeat_degrees": 10.3, "k_mesh": [3, 2, 1], "crystals": ["NiGe is indexed in Pnma, with a = 5.301 Å, b = 3.433 Å, c = 5.782 Å, as DFT relaxed it. It started from the Crystallography Open Database's entry 9008935, which PET-MAD relaxed first."], "structure_relaxed_by_PET_MAD": {"cell_angstrom": [[5.301, 6.724, 0.0], [-10.602, 6.724, 0.0], [0.0, 0.0, 28.361]], "elements": ["Ge", "Ge", "Ge", "Ge", "Ge", "Ge", "Ni", "Ni", "Ni", "Ni", "Ni", "Ni", "Ni", "Ni", "Ni", "Ni", "Ni", "Ni", "Ge", "Ge", "Ge", "Ge", "Ge", "Ge", "Ge", "Ge", "Ge", "Ge", "Ge", "Ge", "Ni", "Ni", "Ni", "Ni", "Ni", "Ni", "Ni", "Ni", "Ni", "Ni", "Ni", "Ni", "Ge", "Ge", "Ge", "Ge", "Ge", "Ge", "Ge", "Ge", "Ge", "Ge", "Ge", "Ge", "Ni", "Ni", "Ni", "Ni", "Ni", "Ni", "Ni", "Ni", "Ni", "Ni", "Ni", "Ni", "Ge", "Ge", "Ge", "Ge", "Ge", "Ge", "Sc", "Sc", "Sc", "Sc", "Sc", "Sc", "Sc", "Sc", "Sc", "Sc", "Sc", "Sc", "Sc", "Sc", "Sc", "Sc", "Sc", "Sc", "Sc", "Sc", "Sc", "Sc", "Sc", "Sc", "Sc", "Sc", "Sc", "Sc", "Sc", "Sc", "Sc", "Sc", "Sc", "Sc", "Sc", "Sc", "Sc", "Sc", "Sc", "Sc", "Sc", "Sc", "Sc", "Sc"], "positions_angstrom": [[-6.244, 6.198, 5.501], [4.358, 6.198, 5.501], [-0.943, 6.198, 5.501], [-1.707, 9.56, 5.5], [-7.008, 9.56, 5.5], [-1.707, 2.836, 5.5], [-5.33, 8.204, 6.398], [-0.029, 1.479, 6.398], [-0.029, 8.204, 6.398], [-2.621, 11.566, 6.398], [2.68, 4.841, 6.398], [-2.621, 4.841, 6.398], [-5.375, 4.187, 6.594], [-5.375, 10.911, 6.594], [-0.074, 4.187, 6.594], [-2.576, 7.549, 6.593], [-7.877, 7.549, 6.593], [2.724, 7.549, 6.593], [-9.602, 6.178, 7.316], [1.0, 6.178, 7.316], [-4.301, 6.178, 7.316], [-3.65, 9.54, 7.316], [1.65, 2.815, 7.316], [-3.65, 2.815, 7.316], [-1.036, 7.744, 8.42], [-6.336, 7.744, 8.42], [-1.036, 1.02, 8.42], [-1.615, 11.106, 8.421], [-6.916, 11.106, 8.421], [-1.615, 4.382, 8.421], [-5.272, 9.715, 9.187], [0.029, 2.991, 9.187], [0.029, 9.715, 9.187], [-7.98, 6.353, 9.187], [2.622, 6.353, 9.187], [-2.679, 6.353, 9.187], [-5.315, 5.818, 9.505], [-5.323, 12.541, 9.515], [-0.017, 5.823, 9.501], [-2.636, 9.173, 9.489], [-7.929, 9.181, 9.512], [-2.645, 2.441, 9.504], [-4.207, 7.746, 10.403], [-9.539, 7.763, 10.359], [1.056, 7.762, 10.42], [-3.713, 11.119, 10.367], [1.578, 4.405, 10.361], [-3.692, 4.404, 10.323], [-1.094, 9.383, 11.339], [-6.317, 9.386, 11.338], [-1.046, 2.68, 11.317], [-6.919, 6.05, 11.311], [3.662, 6.095, 11.346], [-1.547, 6.081, 11.35], [-5.309, 11.348, 12.254], [0.015, 4.59, 12.3], [-5.293, 4.596, 12.12], [-2.642, 7.898, 12.393], [-7.941, 7.961, 12.248], [2.6, 8.052, 12.352], [-0.05, 7.615, 12.567], [-5.311, 7.425, 12.474], [-0.067, 0.785, 12.437], [-2.599, 10.859, 12.467], [2.71, 4.14, 12.427], [-2.56, 4.163, 12.382], [-4.233, 9.413, 13.255], [1.127, 2.664, 13.289], [1.124, 9.681, 13.514], [-9.058, 6.079, 13.282], [1.568, 6.074, 13.259], [-3.825, 5.838, 13.49], [-3.922, 14.433, 15.396], [-3.93, 11.075, 15.315], [1.099, 14.447, 15.303], [-6.672, 16.206, 14.31], [-6.532, 12.771, 14.373], [-1.414, 16.094, 14.344], [-6.584, 19.496, 14.365], [-9.194, 14.448, 15.298], [-3.986, 17.818, 15.302], [-11.857, 19.299, 14.301], [-12.001, 16.037, 14.408], [-3.512, 16.088, 17.904], [-4.473, 12.873, 17.887], [-0.24, 16.531, 17.618], [-5.96, 18.498, 17.559], [-6.757, 15.391, 17.484], [-7.715, 12.414, 17.629], [-8.228, 20.88, 17.829], [-9.237, 17.825, 16.23], [-10.318, 14.865, 17.888], [-1.2, 13.542, 17.486], [-12.585, 17.182, 17.586], [-2.914, 14.136, 20.269], [-3.878, 11.079, 20.269], [0.46, 14.747, 20.269], [-5.323, 16.581, 20.269], [-6.287, 13.524, 20.269], [-1.95, 17.192, 20.269], [-7.733, 19.026, 20.269], [-8.696, 15.97, 20.269], [-4.359, 19.637, 20.269], [-11.106, 18.415, 20.269], [-12.07, 15.358, 20.269], [-3.396, 15.97, 22.861], [-4.359, 12.913, 22.861], [-0.022, 16.581, 22.861], [-5.805, 18.415, 22.861], [-6.769, 15.358, 22.861], [-7.733, 12.302, 22.861], [-8.214, 20.86, 22.861], [-9.178, 17.803, 22.861], [-10.142, 14.747, 22.861], [-0.986, 13.524, 22.861], [-12.552, 17.192, 22.861]]}, "structure_relaxed_by_DFT": {"cell_angstrom": [[5.301, 6.724, 0.0], [-10.602, 6.724, 0.0], [0.0, 0.0, 28.361]], "elements": ["Ge", "Ge", "Ge", "Ge", "Ge", "Ge", "Ni", "Ni", "Ni", "Ni", "Ni", "Ni", "Ni", "Ni", "Ni", "Ni", "Ni", "Ni", "Ge", "Ge", "Ge", "Ge", "Ge", "Ge", "Ge", "Ge", "Ge", "Ge", "Ge", "Ge", "Ni", "Ni", "Ni", "Ni", "Ni", "Ni", "Ni", "Ni", "Ni", "Ni", "Ni", "Ni", "Ge", "Ge", "Ge", "Ge", "Ge", "Ge", "Ge", "Ge", "Ge", "Ge", "Ge", "Ge", "Ni", "Ni", "Ni", "Ni", "Ni", "Ni", "Ni", "Ni", "Ni", "Ni", "Ni", "Ni", "Ge", "Ge", "Ge", "Ge", "Ge", "Ge", "Sc", "Sc", "Sc", "Sc", "Sc", "Sc", "Sc", "Sc", "Sc", "Sc", "Sc", "Sc", "Sc", "Sc", "Sc", "Sc", "Sc", "Sc", "Sc", "Sc", "Sc", "Sc", "Sc", "Sc", "Sc", "Sc", "Sc", "Sc", "Sc", "Sc", "Sc", "Sc", "Sc", "Sc", "Sc", "Sc", "Sc", "Sc", "Sc", "Sc", "Sc", "Sc", "Sc", "Sc"], "positions_angstrom": [[-6.244, 6.198, 5.501], [4.358, 6.198, 5.501], [-0.943, 6.198, 5.501], [-1.707, 9.56, 5.5], [-7.008, 9.56, 5.5], [-1.707, 2.836, 5.5], [-5.33, 8.204, 6.398], [-0.029, 1.479, 6.398], [-0.029, 8.204, 6.398], [-2.621, 11.566, 6.398], [2.68, 4.841, 6.398], [-2.621, 4.841, 6.398], [-5.375, 4.187, 6.594], [-5.375, 10.911, 6.594], [-0.074, 4.187, 6.594], [-2.576, 7.549, 6.593], [-7.877, 7.549, 6.593], [2.724, 7.549, 6.593], [-9.602, 6.178, 7.316], [1.0, 6.178, 7.316], [-4.301, 6.178, 7.316], [-3.65, 9.54, 7.316], [1.65, 2.815, 7.316], [-3.65, 2.815, 7.316], [-1.036, 7.744, 8.42], [-6.336, 7.744, 8.42], [-1.036, 1.02, 8.42], [-1.615, 11.106, 8.421], [-6.916, 11.106, 8.421], [-1.615, 4.382, 8.421], [-5.272, 9.715, 9.187], [0.029, 2.991, 9.187], [0.029, 9.715, 9.187], [-7.98, 6.353, 9.187], [2.622, 6.353, 9.187], [-2.679, 6.353, 9.187], [-5.318, 5.798, 9.493], [-5.321, 12.516, 9.509], [-0.02, 5.8, 9.494], [-2.639, 9.147, 9.476], [-7.931, 9.158, 9.507], [-2.649, 2.419, 9.498], [-4.228, 7.741, 10.393], [-9.568, 7.758, 10.338], [1.023, 7.759, 10.404], [-3.683, 11.108, 10.356], [1.597, 4.399, 10.349], [-3.674, 4.401, 10.315], [-1.081, 9.379, 11.342], [-6.305, 9.382, 11.321], [-1.046, 2.665, 11.31], [-6.923, 6.039, 11.306], [3.64, 6.076, 11.326], [-1.576, 6.069, 11.352], [-5.317, 11.348, 12.218], [-0.007, 4.585, 12.269], [-5.301, 4.589, 12.107], [-2.635, 7.913, 12.372], [-7.939, 7.962, 12.204], [2.592, 8.037, 12.316], [-0.064, 7.591, 12.558], [-5.325, 7.423, 12.464], [-0.091, 0.754, 12.419], [-2.591, 10.842, 12.47], [2.715, 4.114, 12.421], [-2.566, 4.133, 12.384], [-4.24, 9.411, 13.207], [1.11, 2.644, 13.215], [1.114, 9.659, 13.477], [-9.055, 6.072, 13.219], [1.557, 6.054, 13.195], [-3.83, 5.835, 13.445], [-3.98, 14.427, 15.338], [-3.899, 11.091, 15.273], [1.08, 14.439, 15.25], [-6.665, 16.175, 14.3], [-6.559, 12.717, 14.317], [-1.419, 16.056, 14.317], [-6.61, 19.489, 14.363], [-9.19, 14.423, 15.246], [-4.001, 17.776, 15.236], [-11.87, 19.302, 14.279], [-11.988, 16.009, 14.444], [-3.504, 16.111, 17.814], [-4.514, 12.877, 17.814], [-0.25, 16.522, 17.517], [-5.941, 18.502, 17.485], [-6.752, 15.41, 17.445], [-7.711, 12.449, 17.515], [-8.23, 20.88, 17.735], [-9.237, 17.82, 16.217], [-10.354, 14.941, 17.777], [-1.268, 13.555, 17.41], [-12.637, 17.186, 17.552], [-2.893, 14.137, 20.177], [-3.857, 11.08, 20.177], [0.48, 14.748, 20.177], [-5.302, 16.582, 20.177], [-6.266, 13.525, 20.177], [-1.929, 17.193, 20.177], [-7.712, 19.027, 20.177], [-8.676, 15.97, 20.177], [-4.338, 19.638, 20.177], [-11.085, 18.416, 20.177], [-12.049, 15.359, 20.177], [-3.375, 15.97, 22.77], [-4.338, 12.914, 22.77], [-0.002, 16.582, 22.77], [-5.784, 18.416, 22.77], [-6.748, 15.359, 22.77], [-7.712, 12.303, 22.77], [-8.194, 20.861, 22.77], [-9.157, 17.804, 22.77], [-10.121, 14.748, 22.77], [-0.965, 13.525, 22.77], [-12.531, 17.193, 22.77]]}, "work_of_adhesion_is_capped": "The calculated work to part is larger than the metal's own work of cohesion, so the work of adhesion is the latter. The work to part is the interface's, and a margin of under about 0.1 J/m² doesn't settle which would break first.", "notes_on_the_results": {"warnings": ["The first layer's atoms have moved sideways against one another by 1.1 Å in rms, so that layer has turned or rearranged under the rest of the film, and the results are for that structure. In PET-MAD this placing takes 3.39 J/m² to part, against a median of 3.39 for all 16.", "The ceramic's top, from which the height is taken, is at its highest Ge, and 0.26 Å above the bare face's. Of the atoms in its outer 1 Å, 2 of 6 Ge have risen by 0.23 to 0.26 Å and 8 of 9 Ni have risen by 0.10 to 0.24 Å. The rest have kept their heights within 0.1 Å.", "In every placing that PET-MAD tried, some atom left its layer, so this interface is not abrupt.", "By PET-MAD's energies of known phases, these two would react, by 0.68 eV an atom. This is their contact before any new phase has grown."]}, "run_times": ["search of a film's placings with PET-MAD (116 atoms): 201 s on 16 vCPUs (AMD EPYC).", "r²SCAN+rVV10 relaxation of a slab, 6 runs (44 to 116 atoms): 50 to 899 s each on 16 vCPUs (Intel Xeon)."]}